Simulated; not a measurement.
{"title": "Na dissolved in OsAl", "series": ["Guests in OsAl, on the Al site", "Guests in OsAl, on the Os site", "Na in intermetallic compounds, on a host atom's site"], "method": "Plane-wave PAW DFT in our DFT code, in a neutral periodic cell of the ideal crystal, of fixed size, at 0 K, with no zero-point energy or spin–orbit coupling. The learned potential PET-MAD-S 1.6 proposed starting structures, and gives none of the values. r²SCAN relaxed them with quicker settings: a 2×2×2 k-mesh, a smearing of 0.2 eV, coarser grids, larger cores for a host's late metals, and plane waves that fade out around 390 eV. r²SCAN's energies are single points at those structures, on a 5×5×5 mesh (interpolated from a coarser one) with that cutoff at 570 eV and a search for lower electronic and magnetic states, and are extrapolated from a smearing of 0.1 eV to none. PBEsol, RPBE and optB86b-vdW gave single points on the coarse mesh, with spin only where r²SCAN has moments and with those structures stretched to each one's own lattice, and take r²SCAN's correction for the mesh.", "definitions": "A solution energy is that of putting one guest atom in the crystal, and is positive where that costs energy. The guest comes from body-centred cubic Na. A removed host atom goes to a reservoir at either of two limits. Each is where the host meets that pure element (hexagonal close-packed Os; face-centred cubic Al) or, if that comes first, where the other element's vacancies cost nothing. Each method has its own limits, which are named as in r²SCAN. These are outer bounds, which ignore antisites, the host's other compounds and any that the guest would form. A relaxation volume is by how much the defect would swell a free crystal, from the cell's pressure. The strain energy is roughly what that swelling would take off the solution energy, and hasn't been taken off. A route's highest saddle includes the making of any vacancy, and so is its activation energy in equilibrium, along its easiest direction. Routes and sites that aren't listed aren't compared, and may be lower.", "known_errors": "These solution energies haven't been checked against measurements. In compounds, activation energies were on average 51% off the measured ones, and 9 of 10 were too high. That misses our mark for the values. In tests, a final mesh 1.6 times as dense moved 9 solution energies by 0.03 eV on average (0.9% of their size, and 0.06 eV at most). Cells of twice the size moved 15 solution energies by 0.05 eV on average (1.4% of their size, and 0.19 eV at most). VASP in our DFT code's place moved 9 solution energies by 0.01 eV on average (0.3% of their size, and 0.03 eV at most).", "doubts": ["Some of these results are doubtful; see the notes after them."], "host": {"name": "OsAl", "structure": "CsCl type", "space_group": "Pm-3m (221)", "r²SCAN lattice constants, Å": [2.998, 2.998, 2.998], "r²SCAN bulk modulus, GPa": 253, "supercell": "108 sites, at least 12.72 Å from their images", "formation energy, eV per atom": {"r²SCAN": -0.44, "PBEsol": -0.35, "RPBE": -0.36, "optB86b-vdW": -0.37}, "r²SCAN mean Bader charges, e": {"Os": -2.29, "Al": 2.29}, "r²SCAN chemical potentials, in eV from the pure elements'": {"Os-rich": {"Os": 0.0, "Al": -0.89}, "Al-rich": {"Os": -0.89, "Al": 0.0}}}, "sites": {"on the Os site": {"solution energy, eV": {"against pure Os": {"r²SCAN": 2.26, "PBEsol": 2.28, "RPBE": 2.29, "optB86b-vdW": 2.18}, "Os-rich": {"r²SCAN": 2.26, "PBEsol": 2.28, "RPBE": 2.29, "optB86b-vdW": 2.18}, "Al-rich": {"r²SCAN": 1.38, "PBEsol": 1.58, "RPBE": 1.57, "optB86b-vdW": 1.45}}, "agreement": "r²SCAN, PBEsol, RPBE and optB86b-vdW put its value against pure Os from 2.18 to 2.29 eV, a spread of 5% of r²SCAN's value.", "in r²SCAN": {"guest's nearest atoms' distances, Å": {"Al": [2.71, 2.71, 2.71, 2.71, 2.71, 2.71, 2.71, 2.71], "Os": [3.01, 3.01, 3.01, 3.01, 3.01, 3.01]}, "guest's Bader charge, e": 0.72, "guest's Bader volume, Å³": 6.6, "guest's moment, μB": 0.0, "relaxation volume, Å³": 6.5, "those distances in the perfect crystal, Å": {"Al": [2.6, 2.6, 2.6, 2.6, 2.6, 2.6, 2.6, 2.6], "Os": [3.0, 3.0, 3.0, 3.0, 3.0, 3.0]}, "guest's distance from the site, Å": 0.0, "largest move of a host atom, Å": 0.12, "strain energy of the fixed cell, eV": 0.02, "atoms around the guest (x y z from it, Å)": "Al 1.57 1.57 1.56; Al -1.57 1.57 1.56; Al 1.57 1.57 -1.56; Al 1.57 -1.57 1.56; Al 1.57 -1.57 -1.56; Al -1.57 -1.57 1.56; Al -1.57 -1.57 -1.56; Al -1.57 1.57 -1.56; Os 0.00 0.00 -3.01; Os 0.00 3.01 0.00; Os -3.01 0.00 0.00; Os 0.00 0.00 3.01; Os 0.00 -3.01 0.00; Os 3.01 0.00 0.00"}}, "on the Al site": {"solution energy, eV": {"against pure Al": {"r²SCAN": 4.92, "PBEsol": 4.82, "RPBE": 4.72, "optB86b-vdW": 4.56}, "Os-rich": {"r²SCAN": 4.04, "PBEsol": 4.11, "RPBE": 4.0, "optB86b-vdW": 3.82}, "Al-rich": {"r²SCAN": 4.92, "PBEsol": 4.82, "RPBE": 4.72, "optB86b-vdW": 4.56}}, "agreement": "r²SCAN, PBEsol, RPBE and optB86b-vdW put its value against pure Al from 4.56 to 4.92 eV, a spread of 7% of r²SCAN's value.", "in r²SCAN": {"guest's nearest atoms' distances, Å": {"Os": [2.67, 2.67, 2.67, 2.67, 2.67, 2.67, 2.67, 2.67], "Al": [2.97, 2.97, 2.97, 2.97, 2.97, 2.97]}, "guest's Bader charge, e": 0.74, "guest's Bader volume, Å³": 5.8, "guest's moment, μB": 0.0, "relaxation volume, Å³": 3.9, "those distances in the perfect crystal, Å": {"Os": [2.6, 2.6, 2.6, 2.6, 2.6, 2.6, 2.6, 2.6], "Al": [3.0, 3.0, 3.0, 3.0, 3.0, 3.0]}, "guest's distance from the site, Å": 0.0, "largest move of a host atom, Å": 0.07, "strain energy of the fixed cell, eV": 0.01, "atoms around the guest (x y z from it, Å)": "Os -1.54 1.54 1.54; Os 1.54 1.54 1.54; Os 1.54 -1.54 -1.54; Os -1.54 -1.54 1.54; Os 1.54 1.54 -1.54; Os -1.54 -1.54 -1.54; Os 1.54 -1.54 1.54; Os -1.54 1.54 -1.54; Al 2.97 0.00 0.00; Al 0.00 -2.97 0.00; Al 0.00 2.97 0.00; Al -2.97 0.00 0.00; Al 0.00 0.00 2.97; Al 0.00 0.00 -2.97"}}}, "compared": {"Os-rich": {"lowest of these sites": {"r²SCAN": "Os site", "PBEsol": "Os site", "RPBE": "Os site", "optB86b-vdW": "Os site"}, "each route's highest saddle over the guest on its lowest site, eV": {"by Os vacancies": {"r²SCAN": 4.02, "PBEsol": 4.06, "RPBE": 3.68, "optB86b-vdW": 3.86}, "by Al vacancies": {"r²SCAN": 6.91, "PBEsol": 6.95, "RPBE": 6.36, "optB86b-vdW": 6.63}}, "lowest of these routes": {"r²SCAN": "by Os vacancies", "PBEsol": "by Os vacancies", "RPBE": "by Os vacancies", "optB86b-vdW": "by Os vacancies"}}, "Al-rich": {"lowest of these sites": {"r²SCAN": "Os site", "PBEsol": "Os site", "RPBE": "Os site", "optB86b-vdW": "Os site"}, "each route's highest saddle over the guest on its lowest site, eV": {"by Os vacancies": {"r²SCAN": 3.13, "PBEsol": 3.36, "RPBE": 2.95, "optB86b-vdW": 3.12}, "by Al vacancies": {"r²SCAN": 9.56, "PBEsol": 9.06, "RPBE": 8.53, "optB86b-vdW": 8.84}}, "lowest of these routes": {"r²SCAN": "by Os vacancies", "PBEsol": "by Os vacancies", "RPBE": "by Os vacancies", "optB86b-vdW": "by Os vacancies"}}}, "notes_on_the_results": {"doubts": ["The route by Os vacancies has doubts, which its own record lists.", "The route by Al vacancies has doubts, which its own record lists."]}, "run_times": ["r²SCAN relaxation of the perfect supercell, in our DFT code (108 atoms): 31 s on 16 vCPUs (AMD EPYC).", "r²SCAN single points at the full cutoff, on the fine mesh with a search for lower electronic states, and on the coarse mesh, in our DFT code, 3 runs (108 atoms): 37 to 41 s each on one H100.", "single points in PBEsol, RPBE, optB86b-vdW, in our DFT code, 3 runs (108 atoms): 12 to 18 s each on one H100.", "relaxations of a reference crystal or molecule in each functional, in our DFT code, 8 runs (1 to 2 atoms): 6 to 22 s each on 8 vCPUs (AMD EPYC).", "a search for single sites' forms with the learned potential PET-MAD-S 1.6, which only proposes structures, 2 runs (108 atoms): 52 to 81 s each on 4 vCPUs (AMD EPYC, Intel Xeon).", "r²SCAN relaxations of one site, in our DFT code, 2 runs (108 atoms): 40 to 59 s each on 8 vCPUs (AMD EPYC 9755)."]}